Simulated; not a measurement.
{"material": "amorphous Zr₆₁Ta₃₃Nb₆ oxide", "nominal_atomic_percent": {"Nb": 1.88, "O": 68.7, "Ta": 10.33, "Zr": 19.09}, "how_its_cells_were_made": "The learned potential PET-MAD-S 1.6 cooled 6 melts of about 99 atoms (starting temperature 4100 to 4300 K) at 89 to 94 K/ps, with its pressure corrected to DFT's, to 45% of their starting temperature, and then to 300 K in a few ps. VASP, in r²SCAN+rVV10 without spin, then relaxed each glass's atoms and volume at 0 K. Springs kept the hot anions from pairing. So fast a quench leaves more disorder than a real glass has, and the composition may really crystallise or unmix.", "cell": "Number 5 of 6. One cell's values scatter about the glass's.", "atoms_in_the_cell": {"Nb": 2, "O": 68, "Ta": 10, "Zr": 19}, "structure": {"method": "A learned potential's quench, last relaxed in r²SCAN+rVV10 by our DFT code.", "cubic_cell_side_angstrom": 10.863, "positions_angstrom": {"Nb": [[6.79, 9.07, 4.83], [2.29, 3.79, 9.29]], "O": [[4.49, 2.01, 4.11], [1.03, 2.33, 10.14], [7.44, 6.84, 10.0], [10.04, 3.19, 4.81], [9.14, 7.63, 8.31], [7.86, 4.97, 3.85], [3.14, 4.29, 4.94], [5.34, 9.27, 2.31], [2.67, 7.62, 6.59], [9.8, 5.28, 8.76], [2.55, 8.71, 0.73], [6.21, 9.7, 10.4], [4.81, 10.04, 8.33], [4.28, 1.56, 6.78], [3.35, 7.49, 3.21], [8.93, 3.01, 10.23], [0.24, 8.93, 2.58], [6.43, 1.53, 9.66], [6.69, 6.3, 1.58], [10.81, 6.28, 6.38], [3.57, 2.65, 10.1], [9.81, 3.42, 1.92], [3.78, 5.3, 9.83], [6.39, 3.89, 0.74], [7.73, 9.7, 3.25], [7.09, 8.59, 6.68], [8.18, 10.02, 8.71], [1.69, 1.99, 4.59], [3.39, 4.2, 7.66], [2.06, 10.82, 6.99], [6.13, 1.04, 1.87], [8.48, 10.27, 5.49], [8.57, 0.76, 1.18], [6.93, 0.86, 6.98], [5.31, 7.13, 8.92], [10.12, 0.75, 3.99], [0.52, 1.39, 1.68], [7.42, 1.85, 4.57], [1.47, 2.65, 7.78], [2.56, 10.7, 2.27], [1.39, 4.75, 0.05], [2.26, 10.76, 9.8], [10.33, 0.36, 10.0], [2.48, 9.51, 4.42], [10.15, 0.46, 7.21], [4.24, 0.27, 0.42], [5.55, 10.51, 4.76], [5.34, 6.32, 6.62], [5.19, 5.18, 3.46], [8.77, 2.93, 7.23], [3.7, 2.29, 1.77], [1.34, 6.73, 1.79], [2.94, 7.84, 9.24], [1.65, 5.66, 8.55], [9.4, 5.78, 0.95], [0.3, 7.26, 10.15], [6.05, 7.46, 4.19], [4.66, 7.48, 0.51], [3.84, 5.48, 1.56], [1.45, 3.84, 2.65], [10.53, 5.68, 3.41], [8.77, 7.82, 4.65], [10.86, 9.19, 5.43], [8.73, 8.9, 0.96], [0.46, 8.74, 7.79], [7.9, 5.67, 6.44], [6.79, 4.76, 8.84], [5.89, 3.5, 5.98]], "Ta": [[0.18, 6.83, 8.17], [4.98, 6.98, 2.46], [1.78, 9.22, 6.13], [9.92, 1.66, 0.38], [0.31, 5.16, 1.73], [0.25, 2.36, 3.52], [2.08, 8.81, 2.55], [6.49, 10.82, 8.63], [8.5, 3.98, 8.68], [5.76, 1.66, 5.57]], "Zr": [[7.05, 6.9, 7.9], [7.13, 10.07, 1.29], [9.7, 9.58, 3.8], [2.85, 2.76, 6.2], [9.2, 7.49, 10.62], [4.49, 0.29, 2.82], [2.44, 6.67, 10.84], [4.1, 9.33, 10.12], [5.71, 5.84, 10.57], [7.95, 4.63, 1.92], [8.98, 1.54, 5.71], [2.34, 1.15, 0.52], [9.35, 9.44, 7.17], [5.35, 2.17, 0.33], [3.68, 6.36, 7.84], [9.41, 5.97, 5.0], [3.55, 3.94, 3.06], [0.9, 0.76, 8.52], [6.2, 5.24, 5.22]]}}, "density": {"method": "The volume that VASP's r²SCAN+rVV10 gave after the learned potential's quench.", "known_error": "It was 4% from the measured density (root mean square) in 45 oxide glasses and dense films.", "g_per_cm3": 6.24}, "thermal_conductivity": {"method": "Calculated by the harmonic theory of Allen and Feldman, in r²SCAN+rVV10 without spin, by our plane-wave PAW DFT code. That relaxed the cell's atoms again at its volume, to 0.003 eV/Å, and found its force constants by perturbation theory, at 500 eV and Γ. They were interpolated to 4×4×4 wavevectors, with the long-ranged forces of the Born charges. A mode's diffusivity sums its couplings to the others by the heat flux, and we gave that sum's delta function a Gaussian's standard deviation of 1.1 meV, which is four spacings of the lower half of the modes. The modes have Bose–Einstein statistics, and the structure is frozen at every temperature. Anharmonicity, the long free paths of sound waves, any electrons' heat and a film's interfaces are left out.", "known_error": "It usually reads low, and it failed its check on films. For about 55 bulk oxide glasses at room temperature, it gave a median 0.8 of the measured value, and 0.65 to 1.1 for eight in ten. About a quarter of those were measured as diffusivities, which we multiplied by our own heat capacities. For 19 oxide and nitride films the median was 0.8 too, but that range was 0.5 to 1.6, and it predicted the changes between one laboratory's films no better than assuming none. In–Zn and In–Ga–Zn oxides read 0.45 to 0.75, and no oxide of Hf or Zr could be checked. Other temperatures are nearly unchecked, and the cold values can be much lower still, as Si₃N₄'s was at 100 K.", "at_300_k_w_per_m_k": 0.873, "along_x_y_and_z_at_300_k_w_per_m_k": [0.883, 0.789, 0.947], "by_temperature_w_per_m_k": {"100 K": 0.427, "150 K": 0.595, "200 K": 0.718, "250 K": 0.808, "300 K": 0.873, "400 K": 0.955, "500 K": 1.0, "600 K": 1.03}}, "dielectric_response": {"method": "Perturbation theory in r²SCAN+rVV10 by our DFT code, on a shifted 2×2×2 mesh, with the ions' part from the harmonic modes at Γ. One soft mode can dominate that part in a cell.", "known_error": "These weren't themselves checked against measurements. In 356 oxide cells both constants were a median 2% above those of a method in VASP, whose static constant erred by about 25% against measured oxides. That one was 1.6 to 1.8 times too high for five of nine films with much La or Zr, and only 0.4 to 0.6 of the four highest measured constants, those of Nb₂O₅, SrTa₂O₆, LaLuO₃ and a bismuth borate.", "electronic_dielectric_constant": 4.59, "static_dielectric_constant": 22.6, "mean_born_charges_e": {"Nb": 6.2, "O": -2.54, "Ta": 6.05, "Zr": 5.26}}, "run_times": ["r²SCAN+rVV10 relaxation, perturbation theory with a field and Allen–Feldman sums in our DFT code (99 atoms): 470 s on 16 vCPUs (AMD EPYC)."]}